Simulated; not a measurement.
{"formula": "Ti2Cr4Ge3C3", "space_group": "C2/c", "property": "relaxed structure and formation energy", "method": {"name": "r²SCAN", "program": "dft", "known_error": "On magnetic metals in our tests, it missed measured formation enthalpies by 0.08 eV per atom and volumes by 2% on average. Its competing phases and elements may have used any of our builds. Put on one zero, their energies agreed within 0.13 meV per atom in nine of ten, but about one magnetic run in fifty ended in another state."}, "notes": ["A learned potential took the relaxation's first steps, and DFT finished it. No distortion of lower symmetry was looked for, except any that an order of spins or orbitals brings, so the crystal may be unstable against one.", "The hull is built from a list of measured and predicted phases of these elements, in the same method. Most of those were relaxed by a learned potential and then loosely by DFT, which in a few left the potential's cell as it was.", "In our tests the cohesive energies of 22 transition metals missed by 0.4 eV per atom on average, and a compound carries its elements' errors in proportion.", "The states at the Fermi level are averaged over about 0.1 eV.", "A label such as Cr1 counts that element's sites, in the structure's order.", "Our list of phases has no other structure of this formula, so none was compared.", "r²SCAN puts the magnetic metals Cr, Fe and Co too low in energy beside many of their compounds, so one that has been made can seem unstable, most of all where that element is among its competing phases. In our tests, the formation energies of CoSb, Co₂P, Zr₂Co, HfCo₂, FeGe, FeSi and Cr₃Si lay about 0.1 to 0.2 eV per atom above measured ones, but those of Pt's alloys with Cr or Fe (CrPt₃, FePt, FePt₃ and Fe₃Pt) lay about as far below.", "r²SCAN can give a metal moments that are too large, or that the real one lacks, and can choose the wrong order."], "values": {"formation_energy_eV_per_atom": -0.341, "energy_above_hull_meV_per_atom": 4, "cohesive_energy_eV_per_atom": 5.16, "band_gap_eV": 0.0, "states_at_fermi_level_per_eV_per_atom": 0.57, "unenhanced_sommerfeld_coefficient_mJ_per_K2_per_mol_of_atoms": 1.35, "density_g_per_cm3": 6.42, "volume_Å3_per_atom": 12.02, "magnetic_order": "antiferromagnetic", "kind_of_order_is_decided_in_this_method": true, "net_moment_μB_per_formula_unit": 0.0, "dimensions_of_bonding": 3, "is_polar": false, "nearest_neighbours_Å": {"Cr–C": 2.02, "Ti–C": 2.11, "Cr–Ge": 2.61}, "neighbours": {"Ti": "3 C (2 at 2.11 and 1 at 2.12 Å), 3 Ge (2 at 2.66 and 1 at 2.67 Å), 8 Cr (2 at 2.82, 2 at 3.01 and 4 at 3.03 Å) and 1 Ti at 2.94 Å", "Cr1 and Cr2": "3 C at 2.02 Å, 3 Ge at 2.61 to 2.62 Å, 5 Cr at 2.70 to 3.03 Å and 4 Ti at 2.82 to 3.03 Å", "Ge1 and Ge2": "4 Cr at 2.61 to 2.62 Å, 2 Ti at 2.66 to 2.67 Å and 4 Ge at 2.89 Å", "C1 and C2": "4 Cr at 2.02 Å and 2 Ti at 2.11 to 2.12 Å [CCr₄Ti₂ octahedron, angles 84 to 97°]"}, "lowest_mixture_of_other_formulas": [{"formula": "Cr3GeC", "space_group": "Cmcm", "share_of_atoms": 0.417, "formation_energy_eV_per_atom": -0.04, "structure_is_from": "the Materials Project"}, {"formula": "TiC", "space_group": "Fm-3m", "share_of_atoms": 0.333, "formation_energy_eV_per_atom": -0.98, "structure_is_from": "the Materials Project"}, {"formula": "Cr5Ge3", "space_group": "I4/mcm", "share_of_atoms": 0.133, "formation_energy_eV_per_atom": -0.012, "structure_is_from": "the Materials Project"}, {"formula": "Ge", "share_of_atoms": 0.117}], "energy_above_that_mixture_meV_per_atom": 4}, "structure": {"cell": {"a": 9.062, "b": 5.23, "c": 12.547, "beta": 103.98}, "sites": [["Ti", "8f", 0.0503, 0.0828, 0.9026], ["Cr", "8f", 0.1116, 0.4155, 0.0845], ["Cr", "8f", 0.2226, 0.417, 0.4154], ["Ge", "4e", 0, 0.5519, 0.25], ["Ge", "8f", 0.1824, 0.099, 0.2496], ["C", "4c", 0.25, 0.25, 0], ["C", "8f", 0.0839, 0.2517, 0.4999]], "relaxed_in": "r²SCAN", "before_relaxation": {"source": "a calculated one from the Open Quantum Materials Database", "space_group": "C2/c", "cell": {"a": 8.974, "b": 5.186, "c": 12.535, "beta": 103.66}, "sites": [["Ti", "8f", 0.0501, 0.0827, 0.9006], ["Cr", "8f", 0.1098, 0.4131, 0.0811], ["Cr", "8f", 0.2249, 0.4179, 0.4189], ["Ge", "4e", 0, 0.5416, 0.25], ["Ge", "8f", 0.1868, 0.1013, 0.2491], ["C", "4c", 0.25, 0.25, 0], ["C", "8f", 0.085, 0.2546, 0.5001]]}}, "notes_on_the_results": {"notes": ["Through its 3 C, Ti shares edges with 1 Ti and 2 Cr, and corners with 1 Ti (Ti–C–Ti 180°) and 8 Cr. Through its 3 C, each Cr shares edges with 1 Ti and 2 Cr, and corners with 4 Ti and 5 Cr (Cr–C–Cr 96 to 180°). That count leaves out Ge.", "The formation energy is relative to ω-Ti (lower in r²SCAN than its usual form), antiferromagnetic bcc Cr, diamond Ge and graphite."]}, "run_times": {"relaxation_and_ground_state": ["The learned potential PET-OMat, first guess at the structure, which DFT may not use (24 atoms): 10 s on 4 vCPUs (AMD EPYC).", "r²SCAN single point (24 atoms, 36 k-points, spin-polarised): 51 s on 4 vCPUs (Intel Xeon).", "r²SCAN single point, 61 runs: from 13 s (24 atoms, 192 k-points, light settings) to 3.0 min (24 atoms, 192 k-points, spin-polarised, light settings) on 16 vCPUs, summing to 92 min.", "r²SCAN relaxation, 4 runs (24 atoms, spin-polarised): from 61 s (144 k-points, 6 steps) to 87 s (147 k-points, 6 steps) on 16 vCPUs, summing to 4.7 min.", "r²SCAN single point with band energies (24 atoms, 300 k-points, bands at 265 k-points, spin-polarised): 2.6 min on 16 vCPUs (AMD EPYC).", "Together these used 27 vCPU-hours."]}}